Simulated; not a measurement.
{"formula": "SrNi3B", "space_group": "Imma", "property": "orbital make-up of the electronic states", "method": {"name": "r²SCAN, with Löwdin's projections of the states", "program": "our DFT code", "known_error": "In our tests on 61 crystals, our DFT code and VASP agreed within 0.05 eV on a centre and 1 point on a share nine times in ten, but another choice of orbitals often changes a share by 10 to 60% of itself, and typically moves a centre by 0.1 eV, or by 0.3 for an early metal's d and 0.7 for a metal's p."}, "notes": ["Our DFT code projects the states on free atoms' orbitals, made orthogonal by Löwdin's method, and our own script averages over energy, so counts and shares are approximate.", "A shell's centre is the mean energy of the middle 80% of its filled states, over all its element's atoms, and its marks are the means around their 10% and 90% points. Its count includes its share of the bonds, so a formally empty shell has one too.", "Energies are from the Fermi level, and states are counted down to −12 eV, or −17 for B 2p. A shell may have gaps between its marks, so its centre is a mean and needn't be a level. Weight in a distant band can pull a mark far out, and the centre too.", "Densities of states are of both spins, and are converged to about 5%, except beside narrow peaks and in dips. Those at the Fermi level are averaged over about 0.1 eV, so beside a steep edge they take in its tail.", "The rest of the states lies in shells that aren't named, such as most elements' outer s, or in no orbital, as between the atoms. Most metals' empty p shells aren't projected on, so their neighbours' counts and shares take in part of that weight.", "The empty d shell of Sr is projected on for the shares, and not for the counts.", "The d shell of Sr is wide enough to take in part of the neighbours' states, so its weight at the Fermi level can be too high."], "structure": {"cell": {"a": 4.99, "b": 7.412, "c": 7.919}, "sites": [["Sr", "4e", 0, 0.25, 0.423], ["Ni", "4a", 0, 0, 0], ["Ni", "8g", 0.25, 0.5831, 0.25], ["B", "4e", 0, 0.25, 0.8702]], "relaxed_in": "r²SCAN", "starting_structure": "a calculated one, made by putting other elements into a structure from the Materials Project or the Crystallography Open Database and relaxing it with the learned potential PET-OMat"}, "values": {"filled_shells": {"Ni 3d": {"electrons_per_atom": 8.9, "centre_eV": -1.78, "lower_mark_eV": -3.5, "upper_mark_eV": -0.6}, "B 2p": {"electrons_per_atom": 2.8, "centre_eV": -3.85, "lower_mark_eV": -5.6, "upper_mark_eV": -1.2}}, "states_at_the_fermi_level_per_eV_per_atom": 0.39, "mean_states_per_eV_per_atom_in_ranges_from_the_fermi_level": {"−1.5 to 0 eV": 1.69, "−0.3 to 0 eV": 0.45, "0 to 0.3 eV": 0.39, "0 to 1.5 eV": 0.44}, "shares_at_the_fermi_level_percent": {"Ni 3d": 65, "B 2p": 11, "Sr 4d": 10, "the rest": 14}, "states_at_the_fermi_level_per_eV_per_atom_of_its_element": {"Sr 4d": 0.19, "Ni 3d": 0.42, "B 2p": 0.22}}, "ground_state": {"method": "r²SCAN", "program": "our DFT code", "energy_above_hull_meV_per_atom": 28, "magnetic_order": "none"}, "repeats": [{"of": "the analysis of the shells", "report": ["Our own script projected VASP's r²SCAN states of our DFT code's structure on free atoms' orbitals, made orthogonal by Löwdin's method, so counts and shares are approximate.", "Filled states per atom, of the shells that this analysis covers, with their centre, and in brackets their mean energies around the 10% and the 90% mark: Ni 3d, 8.9 electrons at −1.78 eV (−3.46 to −0.63); B 2p, 2.8 electrons at −3.88 eV (−5.68 to −1.27).", "Energies are from the Fermi level, and states are counted down to −12 eV, or −17 for B 2p. A shell may have gaps between its marks, and a little weight in a distant band can pull either one far out."]}, {"of": "the analysis of the Fermi level", "report": ["Our own script projected VASP's r²SCAN states of our DFT code's structure on free atoms' orbitals, made orthogonal by Löwdin's method, so counts and shares are approximate.", "States at the Fermi level, per eV and per atom of each element: Sr 4d 0.187, Ni 3d 0.416 and B 2p 0.215. So the states there are 10% Sr 4d, 65% Ni 3d, 11% B 2p and 14% in other orbitals. The d shell of Sr is wide enough to take in part of its neighbours' states, so its share can be too high.", "All the states, of both spins, per eV and atom: 0.383 at the Fermi level. Below it they average 0.448 over 0.3 eV and 1.691 over 1.5 eV, and above it 0.393 and 0.436.", "Within 1.5 eV of the Fermi level, and averaged over about 0.1 eV, that density is highest (2.45) at −0.65 eV, and stays above half of that from −2.93 to −0.43 eV, which reaches beyond those 1.5 eV. It is lowest (0.35) at +0.35 eV."]}], "notes_on_the_results": {"notes": ["Within 1.5 eV of the Fermi level the density of states, per eV and atom and averaged over about 0.1 eV, is highest (2.46) at −0.65 eV. It stays above half of that from −2.93 to −0.48 eV, which reaches beyond those 1.5 eV. Within 1.5 eV of the Fermi level it is lowest (0.34) at +0.35 eV."]}, "run_times": {"this_property": ["Our DFT code, r²SCAN single point with density of states, 2 runs (10 atoms, 9×9×9 k-mesh, 16×16×16 k-mesh for the density of states): 39 to 41 s each on 16 vCPUs (AMD EPYC).", "Of these, the runs added for the analysis of the shells (methods run: r²SCAN) used 11 vCPU-minutes.", "Of these, the runs added for the analysis of the Fermi level (methods run: r²SCAN) used 10 vCPU-minutes.", "A calculation may also rest on runs that weren't added for it."]}}